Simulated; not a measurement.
{"formula": "C18H13Cl2NO2", "space_group": "P-1", "property": "refractive index and optical absorption", "method": {"name": "r²SCAN+rVV10 by independent particles, moved to HSE06's gap, without excitons, local fields, phonons or spin–orbit coupling", "program": "dft", "known_error": "In our tests on three crystals of molecules or rare-gas atoms the refractive index was 6 to 9% too high, partly because their relaxed cells are denser than the measured ones."}, "notes": ["Local fields, which are strong in a molecule or a molecular ion, would lower the index most along its bonds, and can halve the birefringence, though they hardly changed a carbonate's.", "The onsets rest on HSE06's gap, which is too narrow in such crystals, and leave out excitons, which lower a real edge and so take back much of that error, or reverse it. In our two tests, that gap lay 0.3 and 0.4 eV above the measured edge of absorption.", "The remaining notes are on the crystal's structure and ground state.", "In a crystal of molecules, the gap in r²SCAN+rVV10 was typically 35 to 45% narrower than by G₀W₀ in our tests."], "structure": {"cell": {"a": 7.898, "b": 10.021, "c": 10.55, "alpha": 109.58, "beta": 102.65, "gamma": 96.1}, "sites": [["C", "2i", 0.0143, 0.2827, 0.4014], ["C", "2i", 0.0523, 0.8782, 0.662], ["C", "2i", 0.1827, 0.4428, 0.3304], ["C", "2i", 0.1899, 0.5962, 0.1823], ["C", "2i", 0.2096, 0.0921, 0.027], ["C", "2i", 0.214, 0.467, 0.2044], ["C", "2i", 0.2397, 0.9671, 0.0499], ["C", "2i", 0.2526, 0.52, 0.9719], ["C", "2i", 0.2627, 0.3604, 0.1037], ["C", "2i", 0.2736, 0.5502, 0.8545], ["C", "2i", 0.2816, 0.3853, 0.9816], ["C", "2i", 0.2989, 0.2273, 0.1259], ["C", "2i", 0.3165, 0.4499, 0.7476], ["C", "2i", 0.3287, 0.2841, 0.8715], ["C", "2i", 0.3409, 0.3163, 0.7568], ["C", "2i", 0.3611, 0.9756, 0.171], ["C", "2i", 0.4199, 0.2353, 0.2482], ["C", "2i", 0.4516, 0.1098, 0.2698], ["H", "2i", 0.0476, 0.0666, 0.2975], ["H", "2i", 0.0839, 0.6583, 0.5599], ["H", "2i", 0.0807, 0.9166, 0.5819], ["H", "2i", 0.1351, 0.3123, 0.4857], ["H", "2i", 0.1116, 0.0859, 0.9345], ["H", "2i", 0.1742, 0.9069, 0.7459], ["H", "2i", 0.1654, 0.8627, 0.9749], ["H", "2i", 0.2545, 0.6544, 0.8507], ["H", "2i", 0.3303, 0.4719, 0.6563], ["H", "2i", 0.3542, 0.1821, 0.8771], ["H", "2i", 0.3811, 0.8774, 0.1885], ["H", "2i", 0.4891, 0.3391, 0.3273], ["H", "2i", 0.4538, 0.8825, 0.6352], ["O", "2i", 0.0531, 0.3289, 0.2921], ["O", "2i", 0.2645, 0.5166, 0.4498], ["N", "2i", 0.2066, 0.6229, 0.0732], ["Cl", "2i", 0.1266, 0.7311, 0.3068], ["Cl", "2i", 0.3859, 0.1889, 0.6159]], "relaxed_in": "r²SCAN+rVV10", "starting_structure": "a measured one from the Crystallography Open Database"}, "values": {"refractive_index_at_long_wavelengths": 1.84, "electronic_permittivity": 3.38, "refractive_index_at_589_nm": 1.91, "refractive_index_at_589_nm_by_polarisation": {"nearly perpendicular to the bc plane": 1.64, "at 15° from b": 1.97, "at 33° from c": 2.09}, "birefringence_at_long_wavelengths": 0.376, "birefringence_at_589_nm": 0.449, "abbe_number": 14, "onset_of_direct_absorption_at_1_per_μm_eV": 3.67, "onset_above_band_gap_eV": 0.07, "onset_of_direct_absorption_at_10_per_μm_eV": 3.77, "direct_absorption_at_589_nm_per_μm": 0, "efficiency_of_an_ideal_solar_cell_0.5_μm_thick_by_direct_absorption_percent": 0.6}, "ground_state": {"method": "r²SCAN+rVV10", "program": "dft", "energy_above_hull_meV_per_atom": 253, "magnetic_order": "none"}, "notes_on_the_results": {"notes": ["Every transition is moved up by 0.70 eV, which makes the least direct gap 3.63 eV, as in HSE06. The band gap in HSE06 is 3.60 eV, and without phonons nothing is absorbed between the two.", "The transition across r²SCAN+rVV10's least direct gap, at Γ, is forbidden or nearly so: its Kane energy 2|p|²/m is under 0.01 eV. The first transition at that point whose mean Kane energy is 1 eV or more lies 0.21 eV higher.", "Some polarisation reaches 1 per μm at 3.64 eV, and at 4.14 eV all of them do, a spread of 0.50 eV. The first polarisation lies at 17° from b and the last at 24° from b, 40° apart.", "Up to 11 eV, the mean ε₂, smoothed by 0.1 eV, has 5 peaks, of which the lowest in energy and the most prominent are 2.6 at 3.9 eV, 4.0 at 4.6 eV, 3.8 at 6.0 eV and 1.1 at 7.5 eV.", "The remaining notes are on the crystal's structure and ground state.", "Its volume ends 8% smaller than in the measured structure from which it began. The calculation leaves out thermal and zero-point expansion."]}, "run_times": {"this_property": ["HSE06 single point with band energies (72 atoms, 12 k-points, bands at 6 k-points): 69 s on 32 vCPUs (Intel Xeon).", "r²SCAN+rVV10 single point with independent-particle optics (72 atoms, 36 k-points, 295 bands, k·p interpolation between the k-points): 2.5 min on 16 vCPUs (Intel Xeon).", "r²SCAN+rVV10 single point with independent-particle optics (72 atoms, 36 k-points, 1 k-point for the optics, 102 empty bands): 1.9 min on 16 vCPUs (Intel Xeon).", "Together these used 1.8 vCPU-hours."]}}